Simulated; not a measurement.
{"formula": "LaAc2NpO8", "space_group": "P2/m", "property": "electric field gradients and quadrupole couplings", "method": {"name": "r²SCAN", "program": "dft", "known_error": "In our tests on 74 crystals, 83 quadrupole couplings of various elements lay typically 10% from the measured ones, and within 25% four times in five, though small ones can be far off."}, "notes": ["The gradients are for atoms at rest. Vzz is the tensor's principal value of largest size. A coupling is the size of eQVzz/h, for the isotope's tabulated quadrupole moment Q (Stone, IAEA, INDC(NDS)-0833, 2021). A site's number counts its element's sites in the structure's order. The gradients are calculated with harder PAW data than usual, which can change the gradients at elements other than Np by about a tenth.", "Spin–orbit coupling is left out, which can move the gradients at and beside Np. In our tests it moved some heavy elements' by next to nothing, and Bi's in Bi₂Se₃ by over half.", "The remaining notes are on the crystal's structure and ground state.", "Where empty 5f levels set the gap, that in r²SCAN can be far narrower than a hybrid functional's, and we haven't tested it against measurement.", "With spin–orbit coupling a gap in r²SCAN is usually too narrow, so it needn't be nearer the real one than the gap without."], "caution": "Some of these results are doubtful; see the notes after them.", "values": {"sites": {"La": {"Vzz_1e21_V_per_m2": -20.1, "asymmetry": 0.05, "isotope": "139La", "quadrupole_coupling_size_MHz": 99.9, "highest_NQR_line_MHz": 21.4}, "Ac": {"Vzz_1e21_V_per_m2": 26.5, "asymmetry": 0.81}, "Np": {"Vzz_1e21_V_per_m2": 64.3, "asymmetry": 0.36, "Vzz_axis": "at 62° to its shortest bond (to O)"}, "O1": {"Vzz_1e21_V_per_m2": 2.46, "asymmetry": 0.14, "isotope": "17O", "quadrupole_coupling_size_MHz": 1.52, "highest_NQR_line_MHz": 0.455}, "O2": {"Vzz_1e21_V_per_m2": 4.48, "asymmetry": 0.77, "isotope": "17O", "quadrupole_coupling_size_MHz": 2.77, "highest_NQR_line_MHz": 0.763}, "O3": {"Vzz_1e21_V_per_m2": 3.91, "asymmetry": 0.65, "isotope": "17O", "quadrupole_coupling_size_MHz": 2.42, "highest_NQR_line_MHz": 0.679}}}, "structure": {"cell": {"a": 4.125, "b": 7.855, "c": 5.775, "beta": 95.41}, "sites": [["La", "1a", 0, 0, 0], ["Ac", "2l", 0.5, 0.2498, 0.5], ["Np", "1b", 0, 0.5, 0], ["O", "2m", 0.4948, 0, 0.2499], ["O", "2n", 0.4179, 0.5, 0.2013], ["O", "4o", 0.0451, 0.2919, 0.7785]], "relaxed_in": "r²SCAN", "starting_structure": "a calculated one from the Alexandria database"}, "ground_state": {"method": "r²SCAN", "program": "dft", "energy_above_hull_meV_per_atom": 27, "magnetic_order": "none"}, "notes_on_the_results": {"notes": ["Where the asymmetry is near 1, Vzz's sign and axis say little."]}, "run_times": {"this_property": ["r²SCAN single point with electric field gradients (12 atoms, 216 k-points, 800 eV cutoff): 84 s on 4 vCPUs (Intel Xeon)."]}}